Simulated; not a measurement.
{"material": "amorphous Si₇₅N₂₅ at 2.448 g/cm³", "family": "covalent amorphous films", "design": {"base": "Si", "second": "N", "second_percent": 25, "third": null, "third_percent": 0, "fourth": null, "fourth_percent": 0, "packing": 96}, "nominal_atomic_percent": {"N": 25.0, "Si": 75.0}, "method": "One cell of this glass, which learned potentials quenched from the melt and DFT then relaxed. One cell's values scatter about the glass's. Springs hindered gas molecules from forming while it was hot, and where there is Si they also hinder any O from bonding to C or H. The density is an input. So fast a quench leaves far more dangling bonds than a real film has, and the composition may really crystallise or unmix. VASP then calculated the cells in r²SCAN+rVV10 at one k-point, without spin. A cell counts as relaxed if no force is over 0.15 eV/Å. A learned potential proposes how the ions follow a strain or a field, and directions in which it slides are pinned. That can leave one cell's modulus a fifth too high. The moduli are Voigt's averages, an upper bound. Neighbours are counted within 0.4 Å of the sum of their covalent radii but not across four-membered rings, and their means are over the atoms other than hydrogen. The mean bond length averages each kind of bond's median, and leaves out bonds to hydrogen. The formation energy is from the elements' crystals and molecules, whose runs had their own cutoff and k-meshes, with no correction. The electrons' responses are plain r²SCAN's. The spectrum is of independent electrons on a finer mesh, with the empty bands raised by HSE06's shift. The index is at 633 nm, from ε∞ in a finite field, with that spectrum's dispersion. A defect's absorption can pull a cell's index below √ε∞.", "check_against_measurements": {"summary": "Against measurements on deposited films, at their measured densities, this method's mean error, and its root-mean-square error in a change, were: Young's modulus 15% high and 31% (9 cases, and 4 with no value); index 31% high and 76% (10 cases, and 7 with no value); dielectric constant κ 4% low and 23% (13 cases, and 1 with no value). Over amorphous materials of all sorts, they were 1% high and 2% for 50 bond lengths, and 1% high and 13% for 53 coordination numbers. The index did no better than predicting no change. No formation energy or thermal conductivity was compared.", "properties": {"Young's modulus": {"bar": "missed, with an error in a change of 31%, against a bar of 22% and 143% for predicting no change", "least_change_taken_as_resolved": "37%"}, "dielectric constant κ": {"bar": "missed, with an error in a change of 23%, against a bar of 15% and 40% for predicting no change", "least_change_taken_as_resolved": "27%"}, "mean bond length": {"bar": "missed, with an error in a change of 2.7% among films, against a bar of 2% and 22% for predicting no change", "least_change_taken_as_resolved": "4%"}, "mean coordination number": {"bar": "missed, with an error in a change of 13% (15% among films), against a bar of 10% and 69% for predicting no change", "least_change_taken_as_resolved": "17%"}}, "failed": {"refractive index": "an error in a change of 76%, against a bar of 3.5% and 18% for predicting no change"}}, "atoms_in_the_cell": {"N": 24, "Si": 73}, "density_g_per_cm3": 2.448, "youngs_modulus_gpa": 149.453, "mean_coordination": 3.711, "mean_bond_length_angstrom": 2.121, "formation_energy_ev_per_atom": -0.278, "pressure_gpa": -2.426, "static_dielectric_constant": 12.461, "refractive_index": 3.688, "bulk_modulus_gpa": 93.036, "shear_modulus_gpa": 60.641, "electronic_dielectric_constant": 10.419, "hse06_gap_between_levels_at_gamma_ev": 1.006, "failures": [], "structure_from_the_learned_potential": {"cubic_cell_side_angstrom": 11.742, "positions_angstrom": {"N": [[2.378, 0.121, 9.194], [9.733, 10.294, 0.684], [0.38, 3.105, 11.462], [2.313, 2.806, 9.539], [11.57, 1.488, 9.151], [0.456, 11.242, 1.912], [0.847, 2.369, 2.381], [9.246, 0.22, 10.213], [11.188, 1.611, 6.163], [10.241, 3.796, 1.595], [2.841, 11.548, 3.93], [8.863, 1.546, 7.804], [2.188, 0.633, 6.467], [0.572, 8.065, 7.336], [10.025, 10.043, 3.313], [0.152, 10.994, 10.732], [10.18, 9.152, 5.999], [2.157, 1.009, 0.059], [4.723, 1.391, 10.39], [9.043, 11.635, 5.418], [0.191, 11.103, 4.846], [9.91, 1.01, 2.181], [10.402, 3.219, 3.963], [0.07, 10.897, 7.702]], "Si": [[7.567, 11.485, 9.898], [3.663, 9.322, 7.98], [2.9, 1.25, 4.95], [1.717, 7.375, 10.879], [6.253, 5.724, 7.556], [4.685, 8.865, 5.958], [2.364, 8.792, 2.884], [9.956, 4.78, 3.0], [11.081, 9.25, 7.493], [1.913, 7.783, 8.448], [1.658, 2.953, 3.875], [10.755, 5.036, 6.611], [4.562, 6.535, 6.042], [2.57, 9.2, 0.507], [7.79, 5.029, 3.978], [6.981, 9.201, 6.39], [7.302, 11.17, 5.271], [2.565, 5.84, 7.243], [9.423, 8.392, 3.127], [10.462, 11.099, 2.01], [7.412, 9.455, 8.726], [7.184, 1.223, 8.222], [0.627, 11.693, 9.195], [6.462, 6.642, 2.242], [10.875, 2.422, 2.425], [10.292, 10.508, 4.916], [9.833, 1.59, 9.296], [1.282, 10.812, 3.456], [8.243, 1.535, 2.525], [3.448, 5.66, 10.83], [3.046, 4.288, 8.976], [5.653, 0.539, 6.65], [5.661, 0.145, 11.308], [9.447, 1.382, 6.207], [9.573, 8.804, 9.396], [5.325, 8.814, 9.592], [4.975, 3.756, 7.811], [9.232, 7.257, 11.159], [7.325, 3.895, 10.815], [8.841, 8.072, 5.483], [5.763, 3.726, 4.077], [3.946, 10.134, 4.006], [5.831, 2.558, 9.577], [7.104, 6.118, 11.583], [11.524, 3.142, 5.367], [11.376, 6.516, 0.168], [11.104, 6.809, 2.558], [5.181, 2.966, 1.974], [0.657, 6.713, 6.19], [2.976, 1.349, 10.257], [8.63, 2.813, 4.487], [4.724, 5.759, 3.804], [0.515, 0.214, 6.327], [6.091, 10.697, 3.235], [5.53, 6.532, 9.86], [1.597, 2.514, 0.793], [6.41, 8.987, 1.614], [4.797, 2.485, 5.795], [6.089, 0.806, 1.782], [3.292, 4.163, 1.036], [1.277, 11.213, 0.349], [10.19, 10.628, 10.799], [4.831, 9.691, 11.695], [3.237, 11.592, 7.664], [2.618, 5.029, 3.161], [8.475, 5.813, 6.177], [0.578, 2.964, 9.709], [10.84, 4.22, 0.042], [7.358, 3.269, 1.264], [11.246, 4.936, 8.906], [1.301, 6.895, 3.817], [9.464, 3.805, 9.96], [8.677, 8.903, 0.972]]}}, "structure_relaxed_by_dft": {"cubic_cell_side_angstrom": 11.742, "positions_angstrom": {"N": [[2.374, 0.147, 9.185], [9.731, 10.288, 0.677], [0.358, 3.108, 11.467], [2.309, 2.829, 9.531], [11.57, 1.489, 9.158], [0.439, 11.241, 1.917], [0.836, 2.392, 2.382], [9.236, 0.209, 10.219], [11.208, 1.587, 6.157], [10.201, 3.795, 1.612], [2.847, 11.548, 3.915], [8.879, 1.504, 7.815], [2.21, 0.604, 6.452], [0.604, 8.065, 7.316], [10.005, 10.027, 3.311], [0.154, 10.986, 10.724], [10.187, 9.11, 5.999], [2.138, 1.015, 0.047], [4.73, 1.413, 10.37], [9.057, 11.587, 5.433], [0.199, 11.068, 4.851], [9.886, 0.999, 2.202], [10.412, 3.194, 3.988], [0.071, 10.883, 7.706]], "Si": [[7.553, 11.46, 9.91], [3.686, 9.33, 7.993], [2.895, 1.25, 4.94], [1.709, 7.38, 10.876], [6.267, 5.709, 7.565], [4.693, 8.886, 5.963], [2.373, 8.793, 2.875], [9.913, 4.765, 3.031], [11.091, 9.229, 7.493], [1.945, 7.778, 8.44], [1.67, 2.957, 3.875], [10.821, 5.029, 6.663], [4.594, 6.551, 6.022], [2.564, 9.209, 0.504], [7.817, 4.867, 4.186], [6.983, 9.196, 6.406], [7.319, 11.139, 5.261], [2.6, 5.843, 7.216], [9.374, 8.37, 3.123], [10.444, 11.09, 2.018], [7.421, 9.438, 8.747], [7.193, 1.213, 8.24], [0.623, 11.695, 9.195], [6.52, 6.753, 2.277], [10.862, 2.415, 2.431], [10.299, 10.466, 4.913], [9.834, 1.581, 9.305], [1.278, 10.804, 3.453], [8.227, 1.551, 2.559], [3.46, 5.667, 10.818], [3.042, 4.309, 8.951], [5.721, 0.604, 6.587], [5.653, 0.156, 11.29], [9.468, 1.339, 6.22], [9.598, 8.787, 9.384], [5.329, 8.792, 9.598], [4.965, 3.752, 7.79], [9.233, 7.277, 11.168], [7.336, 3.917, 10.755], [8.821, 8.043, 5.503], [5.682, 3.876, 4.055], [3.956, 10.132, 4.007], [5.833, 2.573, 9.545], [7.108, 6.115, 11.622], [11.551, 3.136, 5.388], [11.369, 6.518, 0.182], [11.039, 6.812, 2.556], [5.16, 3.012, 1.977], [0.694, 6.713, 6.16], [2.973, 1.37, 10.256], [8.674, 2.755, 4.566], [4.687, 5.913, 3.733], [0.524, 0.191, 6.327], [6.106, 10.704, 3.224], [5.548, 6.515, 9.871], [1.584, 2.52, 0.787], [6.381, 9.048, 1.557], [4.799, 2.528, 5.741], [6.053, 0.818, 1.774], [3.277, 4.171, 1.01], [1.272, 11.21, 0.346], [10.19, 10.61, 10.79], [4.8, 9.719, 11.673], [3.241, 11.593, 7.672], [2.612, 5.058, 3.138], [8.523, 5.802, 6.258], [0.566, 2.977, 9.707], [10.819, 4.229, 0.059], [7.304, 3.12, 1.15], [11.263, 4.992, 8.964], [1.258, 6.906, 3.778], [9.486, 3.79, 9.949], [8.64, 8.925, 0.973]]}}, "run_times": ["melt and quenches on learned NEPs in LAMMPS, and an anneal on PET-MAD-S 1.6, 6 runs (97 to 103 atoms): 4,269 to 5,454 s each on 4 vCPUs (AMD EPYC).", "r²SCAN+rVV10 relaxation in VASP, 6 runs (97 to 103 atoms): 321 to 2,234 s each on 16 vCPUs (AMD EPYC).", "r²SCAN response to a field in VASP, 4 runs (97 to 103 atoms): 1,208 to 2,361 s each on 16 vCPUs (AMD EPYC, Intel Xeon).", "r²SCAN+rVV10 force constants in VASP, 3 runs (97 to 103 atoms): 583 to 1,027 s each on 16 vCPUs (AMD EPYC).", "r²SCAN+rVV10 elastic constants in VASP, 6 runs (97 to 103 atoms): 818 to 1,535 s each on 16 vCPUs (AMD EPYC).", "HSE06 levels in VASP, 4 runs (97 to 103 atoms): 105 to 157 s each on 16 vCPUs (AMD EPYC).", "r²SCAN optical spectrum in VASP, 4 runs (97 to 103 atoms): 308 to 857 s each on 16 vCPUs (AMD EPYC, Intel Xeon).", "r²SCAN+rVV10 force constants in VASP, with no result: 500 s on 16 vCPUs (AMD EPYC)."]}